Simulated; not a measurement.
{"property": "how strain changes a hop's barrier", "host": "monoclinic ZrO2", "formula": "ZrO2", "defect": "an interstitial W", "symbol": "W_i", "method": "Plane-wave PAW DFT, in a supercell of 144 sites with one k-point away from Γ, Gaussian smearing of 0.01 eV and no symmetry, at 0 K and without vibrations, dispersion or spin–orbit coupling. The starts are the lowest form and the highest saddle of the lowest path for long-range travel that a search with elastic bands had found in r²SCAN, without strain and with an older build. r²SCAN relaxed the atoms to 0.005 eV/Å without strain, and to 0.01 at each strain of the series. The saddle, to twice those forces, came from a minimum-mode search that tested its curvature and order once but not its ends, and was mostly followed by relaxations across that mode and our own Newton steps along it. HSE06 and PBEsol each moved the atoms again, without strain. Each method has its own lattice and elastic constants, and its cutoff's middle is 570 eV in r²SCAN, 510 eV in HSE06 and 510 eV in PBEsol. Each relaxed cell was searched for lower electronic states. A strained one starts from the unstrained structure and magnetic order, so another form may come lower under strain. Dipoles come from the stress less the perfect supercell's, averaged over the defect's own symmetry. Charged formation energies have Kumagai and Oba's correction, with r²SCAN's static permittivity and its slope in the strain. Their dipoles take the band edge's own slope, in place of the program's estimated offset. A barrier is a plain difference of energies.", "known_error": "This kind missed its check against measurements. The main methods missed five measured migration volumes, all small, by 93% of their mean size on average. Only one was in a host with a gap, germanium, where r²SCAN has the right sign but over twice the size. No saddle's anisotropy was checked. A migration volume can depend on the supercell's size, mostly in oxides and Ge. In r²SCAN a larger supercell changed 13 of 77 migration volumes by over 10% and 0.5 Å³, with a median of 19% among those. Ten of them were among the 32 in oxides, and two among the five in Ge.", "definitions": "Strain and stress are positive in tension. The conventional cell's a lies along x and its b in the plane of x and y, and tensors are listed as xx, yy, zz, yz, xz and xy. The elastic dipole is minus the formation energy's slope in the strain, with the atoms' chemical potentials fixed. The relaxation volume is that energy's slope in the pressure, where 1 Å³ is 6.24 meV/GPa. It's the crystal's change of volume at a fixed number of sites. An atom's listed neighbours are only its nearest, and may leave out bonds that are over about a tenth longer. A charged defect's values depend on where its electrons go, and have the Fermi level tied to the valence band's top unless they name the conduction band. Where a strain splits either edge, dipoles and slopes take its mean. The barrier is the saddle's energy over the lowest form's, which needn't lie beside it, and leaves out the defect's formation. The migration dipole is the saddle's less the mean over the lowest form's orientations, and a positive migration volume means that pressure raises the barrier. Under biaxial strain the crystal is a film on the named plane with a free face, and under uniaxial stress a bar along the named direction with free sides, both by linear elasticity.", "notes": ["Another form lay within 0.15 eV of the lowest, and could fall below it under strain.", "Another path's top lay within 0.15 eV of this saddle, and could come lower under strain.", "This charge needn't be the stable one at a given Fermi level.", "The series changes the barrier by more than the margin at which the search met another saddle on this path. No such rival was strained, so at the larger strains this needn't be the barrier to travel.", "Without strain, one such path runs only along one line, or any equivalent one, and the search found none as low that spreads further.", "In r²SCAN the search for lower electronic states lowered the saddle by 0.08 eV, and the values are for that lower state.", "At some strains the program doubted the state or energy of the saddle (lower_energy_magnetic_state)."], "host_crystal": {"space_group": "P2_1/c", "a_b_c_Å": {"r²SCAN": [5.153, 5.225, 5.33], "HSE06": [5.15, 5.197, 5.323], "PBEsol": [5.128, 5.211, 5.296]}, "β_in_r²SCAN_degrees": 99.4, "volume_per_atom_Å3": {"r²SCAN": 11.8, "HSE06": 11.71, "PBEsol": 11.63}, "bulk_modulus_GPa": {"r²SCAN": 176, "HSE06": 203, "PBEsol": 170}, "elastic_constants_in_r²SCAN_GPa": {"C11": 320, "C12": 175, "C13": 88, "C15": 48, "C22": 399, "C23": 166, "C25": -6, "C33": 248, "C35": 9, "C44": 86, "C46": -10, "C55": 89, "C66": 130}, "band_gap_eV": {"r²SCAN": 4.15, "HSE06": 5.3, "PBEsol": 3.59}, "gap_under_pressure_meV_per_GPa": {"r²SCAN": 0.8, "HSE06": -3.6, "PBEsol": 6.0}}, "lowest_form": {"charge": 2, "net_spin_μB": 0, "structure_in_r²SCAN": {"point_group_within_0.1_Å": "1", "in_words": "One W lies between the sites, with 7 O at 2.05 to 2.29 Å, 1 Zr at 2.55 Å and 4 Zr at 2.80 to 2.96 Å. The host's other largest moves are O by 0.47 Å, Zr by 0.34 Å and O by 0.30 Å.", "nearest_atoms_Å": ["W 0.00 0.00 0.00", "O 0.84 1.21 -1.42", "O -1.55 -1.22 0.69", "O 1.29 -1.62 -0.48", "O -0.87 -0.94 -1.73", "O 0.40 1.77 1.15", "O 0.71 -0.65 1.99", "O -1.84 1.31 0.36", "Zr -1.09 0.41 2.27", "Zr 2.57 0.01 -1.12", "Zr -0.49 2.73 -0.67", "Zr -0.49 -2.80 -0.63", "Zr -2.77 -0.05 -1.05"]}, "Bader_charges_and_volumes_in_r²SCAN": "W +1.72 e and 11.6 Å³; the perfect host's O -1.34 e and 12.7 Å³; the perfect host's Zr +2.69 e and 10.0 Å³", "elastic_dipole_eV": {"r²SCAN": [10.3, 21.1, 19.4, 0.9, -3.0, 3.0], "HSE06": [10.6, 20.5, 21.8, 1.6, -3.1, 3.0], "PBEsol": [9.1, 20.3, 17.2, 0.9, -3.2, 3.2]}, "relaxation_volume_Å3": {"r²SCAN": 14.9, "HSE06": 14.0, "PBEsol": 14.0}, "relaxation_volume_with_the_Fermi_level_at_the_conduction_band_Å3": {"r²SCAN": 15.2, "HSE06": 12.9, "PBEsol": 15.9}}, "saddle": {"charge": 2, "net_spin_μB": 0, "structure_in_r²SCAN": {"point_group_within_0.1_Å": "1", "in_words": "One W lies between the sites, with 4 O at 1.93 to 2.08 Å, 1 O at 2.41 Å, 1 Zr at 2.62 Å and 1 Zr at 2.78 Å. One Zr lies between the sites, with 2 O at 1.93 to 2.00 Å, 3 O at 2.18 to 2.21 Å and 1 W at 2.62 Å. A site of Zr, which in the perfect crystal has 7 neighbours at a mean 2.16 Å, is empty, with 6 O at 2.21 to 2.30 Å and 1 O at 2.47 Å from its middle. The host's other largest moves are O by 0.31 Å. The largest moments, in μB, are 0.15 on W and -0.10 on Zr.", "nearest_atoms_Å": ["Zr 1.18 0.11 -0.72", "W -1.23 0.02 0.30", "O -1.79 -1.38 1.50", "O 1.94 1.08 0.77", "O -1.11 1.41 1.67", "O -1.08 -1.18 -1.25", "O 1.25 -1.84 -0.30", "O -0.53 1.40 -1.09", "O 1.59 -0.69 -2.74", "O 2.16 1.75 -1.84", "O 0.79 -0.79 2.48", "O -3.39 0.97 0.79", "Zr -2.25 2.59 -0.06"]}, "Bader_charges_and_volumes_in_r²SCAN": "W +1.70 e and 13.6 Å³; Zr +2.26 e and 10.9 Å³", "elastic_dipole_eV": {"r²SCAN": [18.3, 35.7, 20.5, 0.9, 1.2, 2.2], "HSE06": [20.0, 36.5, 24.1, 0.8, 0.8, 2.1], "PBEsol": [19.1, 33.5, 19.6, -0.4, 1.2, 1.8]}, "relaxation_volume_Å3": {"r²SCAN": 17.8, "HSE06": 18.9, "PBEsol": 18.3}, "relaxation_volume_with_the_Fermi_level_at_the_conduction_band_Å3": {"r²SCAN": 18.0, "HSE06": 17.7, "PBEsol": 20.2}}, "hop": {"largest_moves_between_its_ends": "W by (2.2, -0.6, 1.2) Å and Zr by (0.7, 0.5, -1.6) Å", "barrier_eV": {"r²SCAN": 2.91, "HSE06": 3.2, "PBEsol": 3.21}, "migration_dipole_eV": {"r²SCAN": [8.0, 14.6, 1.1, 0.9, 4.2, 2.2], "HSE06": [9.3, 16.0, 2.3, 0.8, 3.9, 2.1], "PBEsol": [10.0, 13.2, 2.4, -0.4, 4.5, 1.8]}, "migration_volume_Å3": {"r²SCAN": 2.8, "HSE06": 4.8, "PBEsol": 4.3}, "slopes_of_the_barrier": {"meV_per_%_of_biaxial_strain": {"(0 0 1)": {"r²SCAN": -199, "HSE06": -215, "PBEsol": -194}}, "meV_per_%_of_strain_under_uniaxial_stress": {"[1 0 0]": {"r²SCAN": 7, "HSE06": -7, "PBEsol": -19}}}, "classical_rates_with_an_assumed_prefactor_of_1e13_per_s": {"at_400_°C": {"log10_of_hops_per_s": {"r²SCAN": -8.8, "HSE06": -10.9, "PBEsol": -11.0}, "factor_at_1_GPa_of_pressure": {"r²SCAN": 0.74, "HSE06": 0.59, "PBEsol": 0.63}, "range_of_the_methods_in_decades": 2.2}}}, "agreement_of_the_methods": "Each of the defect's volumes and slopes has 3 methods. Of the 7 that aren't close to zero, they differ on the sign of 1 (the uniaxial slope for the barrier on [1 0 0]), and their range is a median 12% of the largest size.", "series_in_r²SCAN": {"hydrostatic_pressure": {"volume_change_%": [-1.5, 0.0, 1.5], "pressure_GPa": [2.44, 0.0, -2.84], "lowest_form": {"mean_distance_from_W_to_its_6_nearest_O_Å": [2.124, 2.127, 2.132]}, "saddle": {"mean_distance_from_W_to_its_4_nearest_O_Å": [1.98, 1.983, 1.986]}, "barrier_eV": [2.952, 2.913, 2.855]}, "biaxial_strain_on_(0 0 1)": {"strain_%": [-2.0, -1.0, 0.0, 1.0, 2.0], "stress_GPa": [-7.99, -4.03, 0.0, 3.92, 7.67], "volume_change_per_unit_strain": 0.99, "lowest_form": {"mean_distance_from_W_to_its_6_nearest_O_Å": [2.119, 2.123, 2.127, 2.131, 2.135]}, "saddle": {"mean_distance_from_W_to_its_4_nearest_O_Å": [1.989, 1.985, 1.983, 1.98, 1.979]}, "barrier_eV": [3.338, 3.116, 2.913, 2.717, 2.527]}, "uniaxial_stress_along_[1 0 0]": {"strain_%": [-1.0, 0.0, 1.0], "stress_GPa": [-2.08, 0.0, 2.22], "volume_change_per_unit_strain": 0.52, "lowest_form": {"mean_distance_from_W_to_its_6_nearest_O_Å": [2.126, 2.127, 2.129]}, "saddle": {"mean_distance_from_W_to_its_4_nearest_O_Å": [1.986, 1.983, 1.981]}, "barrier_eV": [2.9, 2.913, 2.915]}}, "run_times": ["r²SCAN relaxation and search for lower states of the perfect supercell, in the DFT code (144 atoms): 147 s on 8 vCPUs (AMD EPYC).", "r²SCAN relaxation and search for lower states, in the DFT code (145 atoms): 415 s on 8 vCPUs (AMD EPYC).", "r²SCAN relaxations and searches for lower states under strain of the perfect supercell, in the DFT code, 3 runs (144 atoms): 333 to 593 s each on 8 vCPUs (AMD EPYC).", "r²SCAN relaxations and searches for lower states under strain, in the DFT code (145 atoms): 4,745 s on 8 vCPUs (Intel Xeon).", "r²SCAN saddle search and search for lower states, in the DFT code (145 atoms): 1,851 s on 8 vCPUs (AMD EPYC).", "r²SCAN saddle searches and searches for lower states under strain, in the DFT code (145 atoms): 9,838 s on 8 vCPUs (AMD EPYC).", "HSE06 relaxation and search for lower states of the perfect supercell, in the DFT code (144 atoms): 37 s on one H200.", "HSE06 relaxation and search for lower states, in the DFT code (145 atoms): 38 s on one H200.", "HSE06 saddle search and search for lower states, in the DFT code (145 atoms): 73 s on one H200.", "PBEsol relaxation and search for lower states of the perfect supercell, in the DFT code (144 atoms): 89 s on 8 vCPUs (AMD EPYC).", "PBEsol relaxation and search for lower states, in the DFT code (145 atoms): 266 s on 8 vCPUs (Intel Xeon).", "PBEsol saddle search and search for lower states, in the DFT code (145 atoms): 1,001 s on 8 vCPUs (Intel Xeon)."]}